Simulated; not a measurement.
{"formula": "YTaO4", "space_group": "C2/c", "property": "point defect", "of": {"defect": "O vacancy", "site": ["O", "8f", 0.2426, 0.4686, 0.2118]}, "method": {"name": "HSE06 supercell at one k-point, with the atoms held where r²SCAN left them after a search in PBEsol, and corrected for its size, with a higher spin's energy counted from its closed shell's by a second code", "program": "VASP 6.6.1, with our DFT code for the band gap and the permittivities, our DFT code for the energy of a higher spin against its closed shell, and pydefect 0.10.1 for the correction", "known_error": "Seven anion vacancies' levels were 0.5 eV from measured ones on average. None of those checks against measurement had a state whose energy was counted from its closed shell's by a second code, as one is here."}, "notes": ["Charges from +2 to −2 were calculated, in a supercell of 60 atoms whose images lie 9.8 Å apart. There, at one mean-value k-point, away from Γ, VASP relaxed eleven defect structures with PBEsol, and then, with r²SCAN, the best at each charge that the defect held. A relaxation stops, often at its first step in the second functional, once it is predicted to gain under 4 meV more in the first or 8 meV in the second, and that gain is counted. One that runs out of steps may have up to 50 meV left. The size correction (after Kumagai and Oba) uses a static permittivity of 13 to 29 by axis. Of two sites it is on the one that is lowest at a charge of +2, by 0.07 eV in PBEsol. Its other charges were started only there, and on another site its levels may differ.", "The remaining notes are on the crystal's structure and ground state.", "In a wide-gap oxide of Ti, V, Nb, Ta, Mo or W, the gap in r²SCAN is typically 0 to 15% below the measured edge of absorption, by our tests."], "caution": "Some of these results are doubtful; see the notes after them.", "values": {"host_band_gap_eV": 5.71, "stable_charges": [2, 1, 0, -1, -2], "transition_levels": [{"charges": "+2/+1", "above_valence_band_eV": 3.52, "below_conduction_band_eV": 2.2}, {"charges": "+1/0", "above_valence_band_eV": 3.86, "below_conduction_band_eV": 1.86}, {"charges": "0/-1", "above_valence_band_eV": 5.19, "below_conduction_band_eV": 0.52}, {"charges": "-1/-2", "above_valence_band_eV": 5.6, "below_conduction_band_eV": 0.12}]}, "structure": {"cell": {"a": 6.99, "b": 10.966, "c": 5.06, "beta": 130.65}, "sites": [["Y", "4e", 0, 0.1314, 0.25], ["Ta", "4e", 0, 0.6018, 0.25], ["O", "8f", 0.1575, 0.2903, 0.6607], ["O", "8f", 0.2426, 0.4686, 0.2118]], "relaxed_in": "r²SCAN", "starting_structure": "a calculated one from the Materials Project"}, "ground_state": {"method": "r²SCAN", "program": "our DFT code", "energy_above_hull_meV_per_atom": 0, "magnetic_order": "none"}, "notes_on_the_results": {"notes": ["VASP then ran HSE06 on five of the defect's structures and on the perfect cell, with the atoms held. Those are the states that were stable in r²SCAN or might become so, and the hybrid hasn't tested any other charge. The valence-band top is the perfect cell's highest level, moved by r²SCAN's step from its k-point to the true top, and the gap of 5.7 eV is HSE06's by our DFT code. These values leave out spin–orbit coupling, which hardly changes the ground state's gap.", "As the Fermi level rises through the gap, the defect's charge goes from +2 to +1, then 0, then −1, then −2. (+2/+1) lies 3.52 eV above the valence-band top and 2.20 eV below the conduction-band bottom. (+1/0) lies 3.86 eV above the valence-band top and 1.86 eV below the conduction-band bottom. (0/−1) lies 5.19 eV above the valence-band top and 0.52 eV below the conduction-band bottom. (−1/−2) lies 5.60 eV above the valence-band top and 0.12 eV below the conduction-band bottom.", "Counting from the valence-band top, the study from r²SCAN's energies, in the same gap, has (+2/+1) at 3.44 eV; (+1/0) at 3.85 eV; (0/−1) at 5.12 eV; (−1/−2) at 5.56 eV.", "At a charge of +2, its 2 nearest Ta (at first 1.94 to 2.34 Å away) move by 0.1 to 0.6 Å outwards, and its nearest Y (at first 2.34 Å away) moves about 0.15 Å outwards. At a charge of +1, with one unpaired electron and 62% of the atoms' spin on one Ta, its 2 nearest Ta (at first 1.94 to 2.34 Å away) move about 0.1 Å outwards, and its nearest Y (at first 2.34 Å away) moves about 0.1 Å outwards. At a charge of 0, its 2 nearest Ta (at first 1.94 to 2.34 Å away) move by under 0.05 Å on average, and its nearest Y (at first 2.34 Å away) moves by under 0.05 Å on average. At a charge of −1, with one unpaired electron and 67% of the atoms' spin on one Ta, its 2 nearest Ta (at first 1.94 to 2.34 Å away) move about 0.1 Å inwards, and its nearest Y (at first 2.34 Å away) moves about 0.05 Å inwards. At a charge of −2, with two unpaired electrons and 67% of the atoms' spin on two Ta, its 2 nearest Ta (at first 1.94 to 2.34 Å away) move about 0.15 Å inwards, and its nearest Y (at first 2.34 Å away) moves about 0.05 Å inwards.", "Where a closed shell's last filled and first empty orbitals lay close in energy and were at least partly localised, our DFT code relaxed it in r²SCAN both without spin and as a triplet. For the charge of −2, where they lay 0.54 eV apart, the triplet was then relaxed in VASP too, and there it lies 0.05 eV lower than the closed shell, and so takes its place. So the spin at −2 is unsure in r²SCAN. Our DFT code then ran HSE06 on both spins, each held at its own structure in r²SCAN. The higher spin's energy is VASP's for the closed shell plus our DFT code's difference, and its atoms' spins are our DFT code's, by Hirshfeld's partition. In HSE06 the triplet at −2 is 0.14 eV lower than the closed shell, and takes its place. That is too near for HSE06 to settle the spin. No state with opposed spins and no net moment was sought.", "That near the conduction-band bottom, and at so high a charge, (−1/−2) may not lie in the gap at all, given the error of the correction for the cell's size.", "Each charge's spin was chosen in PBEsol, unless a triplet was run as above, and at a k-point that splits degenerate levels, so a higher one may be the true one.", "In the study in r²SCAN, the last electron at a charge of −1 and −2 is bound hardly more deeply, if at all, than one that traps itself in the perfect crystal, which gains 0.62 eV with its self-interaction avoided. So it may belong or pass to the host, and those charges may not be stable. In such a compound of Ta, HSE06's gap may be too wide as well as too narrow, and the levels' depths err with it.", "Another form of this crystal is 4 meV per atom lower, so this one may be unstable to a distortion that this supercell can't hold."]}, "run_times": {"this_property": ["Our DFT code, r²SCAN single point (12 atoms, 75 k-points): 8 s on 4 vCPUs (AMD EPYC).", "Our DFT code, HSE06 single point with band energies (12 atoms, 45 k-points, bands at 4 k-points): 39 s on 16 vCPUs (AMD EPYC).", "Our DFT code, r²SCAN single point with band energies (12 atoms, 147 k-points, bands at 4 k-points): 11 s on 4 vCPUs (AMD EPYC).", "Our DFT code, r²SCAN DFPT Γ-point phonons, permittivity and Born charges with their ground state (12 atoms, 75 k-points, further k-points of its own for the field's response): 18 s on 16 vCPUs (AMD EPYC).", "pydefect, finite-size charge corrections, 20 runs: 2 to 4 s each on 4 vCPUs, summing to 50 s.", "Our DFT code, r²SCAN relaxation of a supercell's atoms, to compare its spins, 2 runs (59 atoms, 1 k-point): 56 s (3 steps) and 3.1 min (spin-polarised, 5 steps) on 4 vCPUs (Intel Xeon).", "Our DFT code, HSE06 single point of a supercell, to compare its spins, 2 runs (59 atoms, 1 k-point): 3.0 min and 4.6 min (spin-polarised) on 4 vCPUs (Intel Xeon).", "Its runs, timed or not, include those on the perfect crystal, and the semilocal search for the defect's structures."]}}